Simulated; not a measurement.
{"material": "amorphous SiO₂/largely crystalline HfO₂ with an oxide layer of La, at 10.9×10¹⁴ cations/cm²", "family": "thinner and thicker dipole layers between amorphous silica and largely crystalline hafnia", "design": {"dopant": "La", "codopant": null, "share": 50, "cations": 12}, "added_cations_1e14_per_cm2": {"La": 10.88}, "method": "Learned potentials made this structure. NEP89 quenched the two films, and PET-MAD relaxed them, and then, with every mass set to 25 u, melted the middle of the stack at 5000 K, held it at 3200 K for 4.5 ps, cooled it to 1400 K in 9 ps and then to 100 K, and relaxed it. r²SCAN at 500 eV (PAW, Γ point, dipole correction) then relaxed it for up to 12 steps, towards 0.12 eV/Å. Atoms tagged 0 stayed where the potentials put them, and those tagged 2 moved as one body. The undoped stacks' and crystalline oxides' values were calculated beforehand in the DFT code, with the same PAW files. A threshold shift is the vacuum step of a blank, which is the same stack with a layer of HfO₂, less this stack's. The blank's layer has as many cations as this one. What HSE06 adds to the blank is taken from a blank with eight. No cell was tested for whether bonds still join the silica to the hafnia.", "check_against_measurements": "At this dose the method failed its check. With La, Al and Y, mean shifts from the blank were 0.37 V off, where predicting no shift gives 0.29, though the three came out in the measured order. From the stack with no layer, which wasn't the check's zero, they were 0.20 V off. The measured values were interpolated or scaled from other doses, and the other elements and quantities are unchecked at this one. Measured with La alone, in other stacks: −55 mV for each 10¹⁴/cm² (Suarez-Segovia et al., IEEE Electron Device Letters), and −0.35 V from a cap of unknown dose (Sato et al., VLSI Symposium 2008).", "limits": "There is no silicon channel, gate metal or fixed charge, and the layer was put at the interface by hand. The potentials have no explicit long-range electrostatics. PET-MAD's energies favour large dipoles more than r²SCAN's do, so it probably exaggerates differences between layers. The slab's free faces can set its gap. The melt's height is fixed by an assumed volume for each oxide, which the added thickness mostly repeats.", "note": "This is one small glass. Its step scatters from glass to glass by 0.6 to 1.2 V, depending on the layer, so only the mean of many is a prediction. A state's shares are as the DFT code divides it among the atoms, and another division would give other shares.", "zero_of_the_shifts": "The blank only adds HfO₂ to HfO₂, which should shift nothing, yet its vacuum step lies 0.41 ± 0.05 V from that of the stack with no layer, for an unknown cause. So the zero of these shifts is unsure by about that much, and those from the blank were mostly more negative than the measured ones.", "threshold_shift_of_all_cells_V": {"mean": -0.911, "standard_error": 0.063, "cells": 128, "mean_from_the_stack_with_no_layer": -0.501}, "r2SCAN": {"vacuum_step_hafnia_less_silica_eV": 0.566, "slab_gap_eV": 3.617, "highest_filled_state_shares": {"O": 0.94, "Si": 0.0, "Hf": 0.04, "La": 0.02}, "lowest_empty_state_shares": {"O": 0.62, "Si": 0.15, "Hf": 0.0, "La": 0.22}, "threshold_shift_V": -2.653, "largest_force_left_eV_per_angstrom": 0.322, "dopants": {"La": {"effective_coordination_number": 5.56, "oxygen_bond_angstrom": 2.436, "share_of_its_oxygens_on_Si": 0.37, "share_of_its_oxygens_on_Hf": 0.63}}, "Si_O_Si_bridges": 42, "oxygens_on_one_Si": 12, "O_O_bonds": 0}, "structure_from_the_learned_potentials": {"cell_angstrom": [10.5, 10.5, 31.0], "elements": "O O Si O Si O O O O O Si Si O O O O O O O Si O O Si O O O O O Si O O O O Si O Si O Si O O Si O O O Si O O O Si O Si Si Si Si Si O O O O O O O O O Si Si Si Si O Si O Si O O O Hf O O O O O O O Hf Hf O O O O O Hf Hf O O O O O O Hf Hf O O Hf O Hf O O Hf Hf O Hf Hf O O Hf O Hf O O Hf O O O O O O Hf O Hf O O Hf O O O Hf O Hf Hf O O Hf Hf O O La O La La O O La La O O O La O La O O O La La O O La O O La La O O O", "tags": "111011001000011111000100110010101011101010011011010000000011000001111111212212121112222111212211112111111221122112221222212122221122111211222112111111111111111111111111111111", "positions_angstrom": [[3.617, 4.708, 11.864], [10.25, 4.141, 9.538], [2.376, 0.586, 9.553], [2.556, 7.418, 8.814], [1.315, 1.936, 12.197], [8.191, 2.435, 16.382], [2.048, 0.667, 7.987], [3.734, 3.728, 6.054], [1.868, 9.573, 9.922], [0.396, 8.59, 7.77], [4.088, 7.032, 8.464], [5.14, 9.681, 6.935], [4.251, 5.845, 7.376], [4.938, 2.51, 11.875], [4.781, 10.422, 12.127], [9.03, 2.088, 10.75], [0.277, 7.553, 10.21], [2.552, 6.947, 11.804], [7.866, 5.01, 7.665], [4.957, 4.532, 6.738], [5.914, 10.472, 8.136], [8.327, 10.45, 9.286], [1.022, 4.642, 8.627], [4.654, 8.32, 7.674], [6.537, 1.229, 10.49], [6.39, 8.848, 10.265], [7.579, 8.41, 7.965], [7.849, 2.363, 8.404], [9.55, 3.379, 16.18], [9.134, 9.117, 5.893], [0.811, 0.683, 13.051], [1.551, 3.405, 7.716], [6.996, 4.244, 10.064], [1.189, 8.236, 9.118], [8.523, 8.87, 11.944], [9.773, 3.51, 10.949], [7.549, 6.629, 11.122], [7.139, 3.821, 8.484], [0.455, 3.295, 12.022], [9.204, 5.132, 5.522], [3.138, 5.834, 10.79], [6.347, 9.361, 5.859], [3.873, 10.435, 6.262], [2.128, 5.063, 9.747], [7.163, 8.157, 11.526], [7.524, 7.031, 5.778], [4.394, 3.867, 14.213], [1.601, 1.528, 10.621], [2.306, 0.413, 6.404], [3.941, 0.854, 9.909], [7.704, 5.474, 6.116], [7.001, 9.549, 8.96], [0.225, 5.644, 5.909], [2.143, 3.384, 6.174], [7.676, 8.526, 6.34], [5.615, 3.677, 7.955], [6.231, 4.824, 5.71], [2.024, 1.841, 5.67], [4.469, 6.4, 9.94], [6.625, 10.4, 14.101], [0.423, 7.21, 5.453], [0.58, 5.734, 7.503], [1.295, 9.807, 5.738], [1.266, 4.502, 5.345], [0.193, 8.676, 6.178], [3.936, 3.405, 12.763], [7.282, 5.049, 11.455], [7.955, 1.44, 9.739], [6.418, 4.892, 12.771], [5.054, 1.131, 11.072], [2.657, 2.401, 12.997], [5.454, 9.592, 13.419], [9.207, 6.874, 23.821], [0.387, 0.144, 22.0], [7.457, 9.627, 25.594], [5.71, 8.338, 25.214], [3.764, 1.076, 19.624], [2.212, 4.354, 23.631], [3.428, 8.797, 20.999], [3.961, 1.944, 25.653], [8.371, 9.045, 16.115], [9.477, 2.796, 20.394], [6.901, 3.33, 20.969], [9.214, 3.095, 25.219], [0.459, 0.51, 24.12], [5.715, 4.346, 23.634], [0.463, 1.944, 25.648], [8.188, 7.961, 18.427], [7.623, 8.534, 21.538], [5.389, 3.861, 17.227], [9.208, 8.339, 25.213], [2.495, 4.004, 21.448], [3.954, 9.628, 25.589], [7.458, 7.186, 25.641], [3.663, 6.499, 18.741], [1.482, 10.17, 19.59], [3.8, 5.612, 22.008], [1.789, 2.206, 21.056], [7.459, 5.755, 24.114], [2.359, 0.245, 21.263], [5.787, 9.922, 19.925], [6.493, 5.53, 19.188], [8.484, 6.976, 16.018], [4.392, 3.361, 20.887], [5.526, 8.924, 21.577], [3.956, 7.188, 25.64], [3.959, 4.384, 25.586], [5.67, 5.012, 21.275], [5.707, 1.561, 20.821], [0.455, 9.629, 25.585], [3.958, 5.757, 24.114], [7.847, 7.038, 20.163], [7.566, 5.616, 21.992], [7.463, 1.942, 25.655], [3.96, 0.51, 24.126], [0.461, 4.385, 25.582], [4.251, 2.198, 18.015], [5.713, 9.597, 23.636], [2.21, 6.877, 23.816], [5.714, 3.092, 25.221], [2.212, 1.624, 23.832], [0.173, 2.651, 15.295], [5.709, 6.87, 23.824], [9.937, 8.215, 20.432], [2.207, 9.6, 23.631], [9.211, 4.349, 23.631], [2.212, 3.096, 25.217], [5.712, 1.621, 23.839], [10.295, 8.801, 18.304], [7.328, 0.59, 21.885], [9.21, 1.625, 23.835], [7.461, 0.507, 24.128], [0.507, 5.302, 22.027], [4.279, 0.523, 22.056], [1.842, 4.888, 19.846], [2.208, 8.34, 25.21], [9.109, 5.494, 19.895], [9.072, 9.954, 21.282], [0.458, 5.759, 24.109], [7.464, 4.383, 25.589], [9.203, 9.6, 23.634], [9.24, 4.368, 21.511], [5.167, 6.176, 17.583], [0.46, 7.189, 25.636], [8.848, 4.571, 11.766], [7.753, 3.576, 18.71], [4.134, 0.67, 16.833], [0.518, 1.822, 19.009], [3.57, 9.136, 18.54], [5.488, 8.185, 17.517], [8.864, 4.782, 15.626], [1.886, 1.201, 15.71], [4.599, 6.426, 14.142], [6.044, 8.167, 12.725], [9.115, 10.471, 19.272], [8.804, 7.306, 14.153], [10.099, 6.859, 12.269], [2.368, 2.713, 17.472], [7.001, 9.991, 17.784], [0.615, 10.324, 17.033], [1.488, 7.761, 18.669], [4.107, 8.978, 14.101], [1.667, 7.173, 20.896], [6.615, 3.769, 15.152], [5.742, 7.087, 20.872], [10.249, 7.107, 16.962], [2.314, 9.212, 12.43], [10.104, 3.695, 17.679], [3.654, 6.116, 16.085], [1.685, 5.6, 17.611], [9.078, 9.771, 14.094], [6.219, 1.758, 18.849], [6.478, 6.121, 15.776], [0.599, 8.5, 13.459]]}, "structure_after_r2SCAN": {"cell_angstrom": [10.5, 10.5, 31.0], "elements": "O O Si O Si O O O O O Si Si O O O O O O O Si O O Si O O O O O Si O O O O Si O Si O Si O O Si O O O Si O O O Si O Si Si Si Si Si O O O O O O O O O Si Si Si Si O Si O Si O O O Hf O O O O O O O Hf Hf O O O O O Hf Hf O O O O O O Hf Hf O O Hf O Hf O O Hf Hf O Hf Hf O O Hf O Hf O O Hf O O O O O O Hf O Hf O O Hf O O O Hf O Hf Hf O O Hf Hf O O La O La La O O La La O O O La O La O O O La La O O La O O La La O O O", "tags": "111011001000011111000100110010101011101010011011010000000011000001111111212212121112222111212211112111111221122112221222212122221122111211222112111111111111111111111111111111", "positions_angstrom": [[3.59, 4.744, 11.86], [10.223, 4.15, 9.492], [2.366, 0.55, 9.552], [2.556, 7.418, 8.814], [1.294, 1.921, 12.036], [8.47, 2.135, 15.608], [2.048, 0.667, 7.987], [3.734, 3.728, 6.054], [1.828, 9.562, 9.929], [0.396, 8.59, 7.77], [4.088, 7.032, 8.464], [5.14, 9.681, 6.935], [4.251, 5.845, 7.376], [4.983, 2.592, 11.648], [4.99, 10.562, 12.356], [9.016, 2.104, 10.739], [0.256, 7.499, 10.154], [2.546, 6.985, 11.738], [7.866, 5.01, 7.665], [4.957, 4.532, 6.738], [5.914, 10.472, 8.136], [8.351, 10.441, 9.232], [1.022, 4.642, 8.627], [4.654, 8.32, 7.674], [6.564, 1.146, 10.456], [6.387, 8.858, 10.264], [7.579, 8.41, 7.965], [7.849, 2.363, 8.404], [9.727, 3.216, 15.663], [9.134, 9.117, 5.893], [0.813, 0.637, 12.844], [1.551, 3.405, 7.716], [7.002, 4.278, 10.034], [1.189, 8.236, 9.118], [8.532, 8.967, 11.92], [9.762, 3.529, 10.911], [7.568, 6.675, 11.119], [7.139, 3.821, 8.484], [0.473, 3.311, 11.938], [9.204, 5.132, 5.522], [3.128, 5.851, 10.764], [6.347, 9.361, 5.859], [3.873, 10.435, 6.262], [2.138, 5.046, 9.727], [7.192, 8.209, 11.538], [7.524, 7.031, 5.778], [4.368, 3.648, 14.114], [1.54, 1.6, 10.437], [2.306, 0.413, 6.404], [3.917, 0.667, 10.055], [7.704, 5.474, 6.116], [7.001, 9.549, 8.96], [0.225, 5.644, 5.909], [2.143, 3.384, 6.174], [7.676, 8.526, 6.34], [5.615, 3.677, 7.955], [6.231, 4.824, 5.71], [2.024, 1.841, 5.67], [4.476, 6.393, 9.924], [6.702, 10.086, 14.478], [0.423, 7.21, 5.453], [0.58, 5.734, 7.503], [1.295, 9.807, 5.738], [1.266, 4.502, 5.345], [0.193, 8.676, 6.178], [3.951, 3.364, 12.616], [7.29, 5.093, 11.408], [7.975, 1.418, 9.72], [6.377, 4.88, 12.672], [5.106, 1.089, 11.105], [2.718, 2.289, 12.726], [5.524, 9.536, 13.572], [9.384, 6.578, 23.298], [0.534, -0.186, 21.509], [7.634, 9.331, 25.071], [5.887, 8.042, 24.692], [3.5, 0.767, 19.003], [2.388, 4.058, 23.108], [3.579, 8.551, 20.491], [4.138, 1.648, 25.13], [8.996, 8.96, 16.253], [9.64, 2.497, 19.932], [7.104, 3.022, 20.615], [9.39, 2.799, 24.696], [0.636, 0.214, 23.597], [5.892, 4.05, 23.111], [0.64, 1.648, 25.125], [7.663, 7.271, 17.777], [7.755, 8.261, 21.019], [5.596, 3.642, 16.892], [9.385, 8.043, 24.69], [2.63, 3.673, 20.962], [4.131, 9.332, 25.066], [7.635, 6.89, 25.118], [3.742, 5.876, 18.567], [1.402, 9.798, 19.172], [3.957, 5.273, 21.472], [1.948, 1.88, 20.738], [7.636, 5.459, 23.592], [2.491, -0.112, 20.771], [5.962, 9.768, 19.531], [6.592, 5.056, 18.838], [8.559, 6.7, 15.902], [4.536, 3.049, 20.133], [5.644, 8.62, 21.055], [4.133, 6.892, 25.118], [4.136, 4.088, 25.063], [5.814, 4.696, 20.724], [6.025, 1.261, 20.493], [0.632, 9.333, 25.062], [4.134, 5.461, 23.592], [7.987, 6.707, 19.685], [7.73, 5.367, 21.452], [7.64, 1.646, 25.132], [4.136, 0.214, 23.604], [0.638, 4.089, 25.059], [4.419, 2.173, 17.809], [5.89, 9.301, 23.113], [2.387, 6.581, 23.294], [5.89, 2.796, 24.698], [2.389, 1.328, 23.309], [0.517, 2.864, 14.771], [5.886, 6.574, 23.301], [9.919, 7.862, 19.688], [2.383, 9.304, 23.108], [9.388, 4.053, 23.108], [2.389, 2.8, 24.694], [5.889, 1.325, 23.316], [10.539, 8.694, 17.786], [7.606, 0.327, 21.413], [9.387, 1.329, 23.312], [7.638, 0.211, 23.605], [0.711, 5.055, 21.494], [4.432, 0.302, 21.518], [1.797, 4.27, 19.326], [2.385, 8.044, 24.687], [9.217, 5.137, 19.345], [9.252, 9.622, 20.728], [0.635, 5.463, 23.586], [7.64, 4.087, 25.066], [9.38, 9.304, 23.111], [9.443, 4.104, 21.004], [5.301, 6.061, 17.413], [0.636, 6.893, 25.114], [8.846, 4.59, 11.731], [7.955, 3.218, 18.284], [4.356, 0.768, 16.401], [0.84, 1.7, 18.622], [3.413, 9.257, 17.711], [5.283, 8.06, 17.127], [8.926, 4.647, 15.354], [2.285, 1.403, 15.284], [4.707, 6.334, 14.04], [6.054, 8.19, 12.713], [9.182, 10.183, 18.757], [8.707, 7.379, 14.051], [10.08, 6.878, 12.268], [2.605, 2.763, 17.062], [6.993, 9.722, 17.377], [1.155, 10.224, 16.544], [1.765, 7.569, 18.038], [4.12, 8.952, 14.14], [2.064, 6.822, 20.223], [6.66, 3.56, 14.891], [5.858, 6.822, 20.282], [10.326, 6.732, 16.733], [2.389, 9.194, 12.474], [10.211, 3.321, 17.213], [3.759, 5.904, 15.916], [1.807, 5.243, 17.16], [9.238, 9.777, 14.16], [6.346, 1.493, 18.473], [6.501, 5.911, 15.522], [0.658, 8.47, 13.442]]}, "run_times": ["melt and quench of 2 cells with the learned potential PET-MAD, 64 runs (174 atoms): 2,395 to 6,739 s each on 4 vCPUs (AMD EPYC, Intel Xeon).", "r²SCAN relaxation, 128 runs (174 atoms): 139 to 1,175 s each on 16 vCPUs (AMD EPYC, Intel Xeon).", "HSE06 single point, 4 runs (174 atoms): 492 to 1,382 s each on 16 vCPUs (AMD EPYC, Intel Xeon)."]}